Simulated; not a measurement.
{"formula": "MgCr2O4", "space_group": "Cmcm", "property": "the elastic constants, and the bulk, shear and Young's moduli", "method": {"name": "small strains, starting from the crystal as relaxed in PBE+U (U = 2.8 eV on Cr)", "program": "our DFT code", "run_in": "PBE+U", "as_run": ["Our DFT code strained the relaxed crystal, in PBE+U."], "in_general": "The cell is strained slightly along each independent direction, its atoms are relaxed, and the elastic constants are read from the stresses, in the ground state's own method and magnetic order. The moduli are Hill's means for a dense polycrystal at 0 K. They say how a perfect crystal gives at first, and nothing of when it yields or breaks. Our DFT code, VASP or ABINIT gives the forces and stresses, and our own scripts fit the constants to them. Outside our DFT code they also relax the atoms, and they correct VASP's stress for its cutoff."}, "notes": ["Our DFT code strained the relaxed crystal, in PBE+U."], "structure": {"cell": {"a": 2.875, "b": 9.639, "c": 9.783}, "sites": [["Mg", "4c", 0, 0.1108, 0.25], ["Cr", "8f", 0, 0.3668, 0.0718], ["O", "4a", 0, 0, 0], ["O", "4c", 0, 0.4622, 0.25], ["O", "8f", 0, 0.2714, 0.6139]], "relaxed_in": "PBE+U (U = 2.8 eV on Cr)", "starting_structure": "a calculated one from the Materials Project"}, "values": {"bulk_modulus_in_GPa": 177, "shear_modulus_in_GPa": 88, "Young's_modulus_in_GPa": 226}, "notes_on_the_results": {"notes": ["Elastic constants in GPa (atoms relaxed under strains of about 1%, x along a and y in the plane of a and b, averaged over magnetic domains): C₁₁ = 354, C₁₂ = 93.2, C₁₃ = 61.9, C₂₂ = 344, C₂₃ = 127, C₃₃ = 338, C₄₄ = 118, C₅₅ = 33.7, C₆₆ = 91.9.", "A polycrystal, by Hill's mean: bulk modulus 177 GPa, shear modulus 87.7 GPa, Young's modulus 226 GPa, Poisson's ratio 0.29."]}, "run_times": {"this_calculation": ["Our DFT code, PBE+U relaxation in a fixed cell for the elastic constants, 9 runs (28 atoms, 90 k-points, spin-polarised): from 12 s (1 step) to 54 s (5 steps) on 16 vCPUs, summing to 3.6 min."]}}